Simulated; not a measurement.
{"formula": "ZrPtGe", "space_group": "F-43m", "property": "band gap under pressure", "method": {"name": "r²SCAN, from cells of slightly less and more volume with the shape and atoms relaxed, at 0 K", "program": "dft", "known_error": "In our tests of r²SCAN on nine mostly stiff crystals without moments, the gap's dE/d ln V was on average 1.0 eV from the measured one and its dE/dP 7 meV per GPa, though a soft crystal's error per GPa can be many times that."}, "notes": ["The slopes leave out spin–orbit coupling, which can change them.", "The remaining notes are on the crystal's structure and ground state.", "In an intermetallic compound, boride, carbide or silicide of a transition metal, the gap in r²SCAN can be too wide as well as too narrow.", "With spin–orbit coupling a gap in r²SCAN is usually too narrow, so it needn't be nearer the real one than the gap without."], "caution": "Some of these results are doubtful; see the notes after them.", "structure": {"cell": {"a": 6.17}, "sites": [["Zr", "4a", 0, 0, 0], ["Pt", "4c", 0.25, 0.25, 0.25], ["Ge", "4b", 0.5, 0.5, 0.5]], "relaxed_in": "r²SCAN", "starting_structure": "a calculated one from the Alexandria database"}, "values": {"gap_slope_with_pressure_meV_per_GPa": 11.8, "gap_slope_with_log_volume_eV": -1.85, "least_direct_gap_slope_with_log_volume_eV": null, "hydrostatic_bulk_modulus_GPa": 157}, "ground_state": {"method": "r²SCAN", "program": "dft", "energy_above_hull_meV_per_atom": 0, "band_gap_eV": 1.35, "band_gap_with_spin_orbit_eV": 1.19, "magnetic_order": "none"}, "notes_on_the_results": {"notes": ["With 2% less and more volume (steps of 0.02 in ln V), and the shape and atoms relaxed, the pressure changes by +3.28 and −3.00 GPa, which is a bulk modulus of 157 GPa.", "The r²SCAN gap changes by +37 meV when squeezed and by −37 meV when stretched, so dE/d ln V is −1.85 eV and dE/dP is 11.8 meV per GPa.", "The least direct gap changes by +25 meV when squeezed and by −112 meV when stretched. Those make no single slope. The squeezed side alone gives a dE/d ln V of −1.24 eV and the stretched side −5.61, and neither counts as a result."]}, "run_times": {"this_property": ["r²SCAN relaxation in a fixed cell, 3 runs (3 atoms, 9×9×9 k-mesh, 1 step): 6 to 7 s each on 4 vCPUs (AMD EPYC), summing to 20 s.", "r²SCAN single point with band energies, 3 runs (3 atoms, 6×6×6 k-mesh, bands at 33 k-points): 6 s each on 4 vCPUs (AMD EPYC), summing to 18 s.", "Together these used 2.5 vCPU-minutes."]}}